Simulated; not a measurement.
{"formula": "LiZn(SO4)F", "space_group": "Pnma", "property": "spin–orbit splittings at the band edges", "method": {"name": "r²SCAN with spin–orbit coupling", "program": "dft", "known_error": "In our tests on 11 semiconductors with no atom heavier than tellurium, r²SCAN's split-off energies were typically 5% under the measured ones (in Carrier and Wei, arXiv:cond-mat/0403409), while its gaps are usually too narrow, and its spin splittings have had only one test against measurement (Sakano et al., arXiv:1205.3005)."}, "notes": ["The bands, and so the gap, were made self-consistent with spin–orbit coupling, with no atom moved.", "The crystal has an inversion, which with time reversal keeps every level twofold, so no band's spins are split.", "Coordinates of k are in the reciprocal axes of the conventional cell.", "The remaining notes are on the crystal's structure and ground state.", "The gap in r²SCAN is typically 20 to 30% too narrow, by our tests."], "values": {"r²SCAN_gap_without_the_coupling_eV": 5.28, "r²SCAN_gap_with_the_coupling_eV": 5.28, "valence_top_at": "near k = (0, 0.48, 0)", "conduction_bottom_at": "Γ", "valence_spin_splitting_meV": 0, "valence_spin_splitting_coefficient_α_eV_Å": 0, "conduction_spin_splitting_meV": 0, "conduction_spin_splitting_coefficient_α_eV_Å": 0}, "structure": {"cell": {"a": 7.374, "b": 6.298, "c": 7.459}, "sites": [["Li", "4a", 0, 0, 0], ["Zn", "4c", 0.1378, 0.25, 0.2926], ["S", "4c", 0.3663, 0.25, 0.8556], ["O", "4c", 0.0326, 0.25, 0.5367], ["O", "4c", 0.2029, 0.25, 0.9696], ["O", "8d", 0.1348, 0.5618, 0.2355], ["F", "4c", 0.3984, 0.25, 0.3612]], "relaxed_in": "r²SCAN", "starting_structure": "a calculated one from the Materials Project"}, "ground_state": {"method": "r²SCAN", "program": "dft", "energy_above_hull_meV_per_atom": 0, "magnetic_order": "none"}, "notes_on_the_results": {"notes": ["Without the coupling, neither edge is a threefold level that lies clear of the other bands, so no split-off energy is given."]}, "run_times": {"this_property": ["r²SCAN+SOC single point with band energies (32 atoms, 36 k-points, with a search for the band edges over many further k-points): 21 s on 16 vCPUs (AMD EPYC)."]}}